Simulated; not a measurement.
{"formula": "V12Ga3As", "space_group": "Pmmm", "property": "altermagnetism and spin splitting", "method": {"name": "r²SCAN", "program": "dft", "known_error": "Its classing of a given order agreed with a second analysis for all 137 antiferromagnets in our tests, so it is as sure as the calculated order and structure."}, "notes": ["In the calculated order, spins are opposed in all of the V3–V3 pairs at 2.37 Å and in all of the V4–V4 pairs at 2.38 Å. An element's sites are numbered as they come in the structure. The real crystal's pattern can be another.", "The remaining notes are on the crystal's structure and ground state.", "r²SCAN can give a metal moments that are too large, or that the real one lacks, and can choose the wrong order."], "caution": "The crystal's structure or ground state is in some doubt; see the notes after the results.", "values": {"is_altermagnet": false, "largest_spin_moment_within_a_sphere_μB": 1.05}, "structure": {"cell": {"a": 4.764, "b": 4.747, "c": 9.52}, "sites": [["V", "2m", 0, 0.2514, 0], ["V", "2n", 0, 0.2564, 0.5], ["V", "2s", 0.5, 0, 0.1247], ["V", "2s", 0.5, 0, 0.3752], ["V", "4x", 0.2492, 0.5, 0.2543], ["Ga", "1f", 0.5, 0.5, 0], ["Ga", "2q", 0, 0, 0.2518], ["As", "1h", 0.5, 0.5, 0.5]], "relaxed_in": "r²SCAN", "starting_structure": "a calculated one from the Alexandria database"}, "ground_state": {"method": "r²SCAN", "program": "dft", "energy_above_hull_meV_per_atom": 37, "magnetic_order": "antiferromagnetic", "kind_of_order_is_decided_in_this_method": false}, "notes_on_the_results": {"notes": ["It isn't an altermagnet, since a translation takes one spin's atoms to the other's, which makes the two spins' bands the same at every k-point. None of the orders that were searched is one.", "The remaining notes are on the crystal's structure and ground state.", "The magnetic order is undecided, since the lowest states are too close to rank with confidence."]}}